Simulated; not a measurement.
{"formula": "Na6HgF8", "space_group": "Fm-3m", "property": "effective masses", "method": {"name": "r²SCAN without spin–orbit coupling or phonons, as the bare bands' conductivity masses, averaged over each edge's carriers at 300 K", "program": "The DFT code and BoltzTraP2 26.3.1", "known_error": "We have no test on bands as narrow as its holes', whose masses depend strongly on the functional, and whose real carriers often hop as small polarons, while in our tests the electrons' masses of 12 semiconductors were 8% off HSE06's."}, "notes": ["The distance to the next band is the least at one k-point, among the states within 0.1 eV of the edge.", "Spin–orbit coupling on its heavy atoms can change the masses markedly.", "The remaining notes are on the crystal's structure and ground state.", "The gap of a halide in r²SCAN is typically 25 to 35% too narrow, by our tests."], "values": {"electron_mass_mₑ": 0.83, "electron_density_of_states_mass_mₑ": 0.8, "effective_density_of_conduction_states_at_300_K_per_cm3": 1.8e+19, "conduction_bottom_at": "Γ", "distance_to_the_next_conduction_band_eV": 4.31, "hole_mass_mₑ": 7.1, "hole_density_of_states_mass_mₑ": 19, "effective_density_of_valence_states_at_300_K_per_cm3": 2.1e+21, "valence_top_at": "X", "distance_to_the_next_valence_band_eV": 0.0}, "structure": {"cell": {"a": 9.345}, "sites": [["Na", "24d", 0, 0.25, 0.25], ["Hg", "4a", 0, 0, 0], ["F", "8c", 0.25, 0.25, 0.25], ["F", "24e", 0.2437, 0, 0]], "relaxed_in": "r²SCAN", "starting_structure": "a calculated one, made by putting other elements into a structure from the Materials Project or the Crystallography Open Database and relaxing it with the learned potential PET-OMat"}, "ground_state": {"method": "r²SCAN", "program": "dft", "energy_above_hull_meV_per_atom": 35, "magnetic_order": "none"}, "notes_on_the_results": {"notes": ["The valence band comes within 0.02 eV of its top at Γ too."]}, "run_times": {"this_property": ["r²SCAN single point with band energies, 2 runs (15 atoms, 4×4×4 k-mesh): 7 s (bands at 20 k-points) and 11 s (bands at 44 k-points) on 4 vCPUs (Intel Xeon).", "r²SCAN single point with band energies, 3 runs (15 atoms, 4×4×4 k-mesh): from 4 s (bands at 113 k-points) to 12 s (bands at 320 k-points) on 16 vCPUs, summing to 25 s.", "BoltzTraP2, band interpolation and Boltzmann transport (15 atoms, 3 bands, 145 irreducible k-points): 6 s on 4 vCPUs (Intel Xeon).", "Together these used 8.3 vCPU-minutes."]}}